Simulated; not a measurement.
{"formula": "Ti6AuSb2", "space_group": "P-62m", "property": "optical response and colour of a metal", "method": {"name": "r²SCAN", "program": "dft", "known_error": "In our tests on 21 metals, its reflectance near 633 nm missed the measured one by 4 percentage points in the median, but by 19 to 28 in copper, TiN and AuAl₂, and in an earlier test by 38 in VN."}, "notes": ["The spectrum is that of independent particles, without local fields or spin–orbit coupling. The free electrons' damping isn't calculated, but taken as 0.1 eV. The transitions between bands are smeared by 0.1 eV, and their lifetimes, which would smooth peaks and dips, are left out.", "A reflectance is a flat surface's at normal incidence, and the colour is that of its mirror reflection in daylight. They and ε are means over polarisations. The film is free-standing and has that mean ε, and the sunlight is AM1.5G. The sphere is far smaller than the wavelength, and a value for a range is a mean over photon energy. The dip is the lowest clear local minimum from 390 to 750 nm, and its place is only rough.", "The lowest plasmon is taken as the first energy at which ε₁ rises through zero with an ε₂ under 2, or under 5 if that zero is sharp. The strongest peak of energy loss can lie far higher. Over 8 eV ε₁ often grazes zero, so the plasmon can be many eV wide, and another zero could have counted. Its energy hasn't been tested against measurement."], "values": {"unscreened_plasma_energy_of_free_electrons_eV": 2.67, "least_unscreened_plasma_energy_over_polarisations_eV": 1.4, "polarisation_of_plasmon_and_onset": "along c", "lowest_plasmon_eV": 16.51, "interband_onset_eV": null, "reflectance_percent": {"450 nm": 51, "550 nm": 49, "633 nm": 56, "650 nm": 57}, "permittivity_at_633_nm": {"ε1": -1.6, "ε2": 21}, "dip_in_reflectance": {"wavelength_nm": 550, "reflectance_percent": 49}, "interband_ε2": {"0.5 eV": 41, "0.75 eV": 43, "1 eV": 38, "1.25 eV": 39, "1.5 eV": 28, "2 eV": 20, "3 eV": 17, "5 eV": 7.9}, "plasmonic_quality_−ε1/ε2_at_633_nm": 0.08, "colour_CIELAB": {"L*": 77, "a*": 4, "b*": 0, "C*": 4}, "sunlight_absorbed_by_an_opaque_piece_percent": 43, "daylight_through_a_10_nm_film_percent": 25, "width_of_hyperbolic_range_eV": 0.0, "absorption_of_a_small_sphere_in_water_um2_per_um3": {"400 to 700 nm": 14, "700 to 1350 nm": 4.2}, "mean_interband_ε2_from_800_to_2500_nm": 38}, "structure": {"cell": {"a": 7.322, "c": 3.56}, "sites": [["Ti", "3f", 0.4042, 0, 0], ["Ti", "3g", 0.744, 0, 0.5], ["Au", "1a", 0, 0, 0], ["Sb", "2d", "1/3", "2/3", 0.5]], "relaxed_in": "r²SCAN", "starting_structure": "a calculated one from the Open Quantum Materials Database"}, "ground_state": {"method": "r²SCAN", "program": "dft", "energy_above_hull_meV_per_atom": 56, "magnetic_order": "none"}, "notes_on_the_results": {"notes": ["The free electrons' plasma energy is 2.67 eV (1.4 across c and 4.2 along c). The plasmon is given for light polarised along c, where the crystal conducts best. That polarisation's ε₁ first rises through zero at 0.90 eV, but with an ε₂ of 31 that is too damped to count as a plasmon. The lowest zero that is sharp, or has little loss, is the plasmon at 16.51 eV.", "Up to 8 eV, the mean ε₂ of the transitions between bands has a local peak of 9.4 at 6.5 eV. For light polarised along c, the ε₂ of the transitions between bands is already over 1 at 0.3 eV, the lowest energy that is looked at, so no onset is given. A clear window, in which it stays under 1 just above the plasmon, is looked for only where the plasmon lies under 5 eV.", "At 633 nm, depending on the polarisation, it reflects 57% across c and 53% along c, a contrast of 4 points.", "The absorption of a small sphere of it in water has no strong, clear peak between 0.5 and 5 eV, but rises to 50 μm² per μm³ by 5 eV. The sphere's plasmon needs ε₁ near −3.5 and a small ε₂.", "From 0.3 eV, the lowest energy that is looked at, to 0.90 eV, ε₁ is negative for one polarisation and positive for another, and that is the widest of several such stretches. But to count as hyperbolic it has to be larger in size than ε₂ in both, and no such range is 0.05 eV wide. Within that stretch it comes nearest at 0.53 eV, where ε is 30 + 46i across c and −30 + 43i along c."]}, "run_times": {"this_property": ["r²SCAN single point with independent-particle optics (9 atoms, 432 k-points, 141 bands, k·p interpolation between the k-points): 1.8 min on 4 vCPUs (AMD EPYC)."]}}